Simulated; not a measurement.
{"fragment": "SiH2Cl2", "formula": "SiH2Cl2", "covered_by": "F*, 21 in the cell, or 15.4 a nm²", "face": "C54-TiSi₂(111)", "about": "Part of a network of reactions for the thermal atomic layer deposition of TiSi2 on itself. The slab was cut from the crystal at rev-vdW-DF2's lattice (a = 4.805, b = 8.267, c = 8.541 Å), and is 6.9 Å thick, with its lowest 42% of atoms held and Si outermost. In rev-vdW-DF2 it had the lowest surface energy of 26 endings of 9 low-index faces that aren't polar, each in its smallest cell, at chemical potentials midway between those of the film's equilibria with its two neighbouring solids. In rev-vdW-DF2's tests of this slab with Cl, CO and an adatom, a finer k-mesh than the energies' moved an energy of adsorption by up to 0.01 eV (1.1%), a wider cell (where the site was the same) by 0.006 eV (0.5%), and more held layers by 0.04 eV (3.5%), where the percentages are of those energies' mean size. The film is taken to be this form of the crystal, though it may grow in another, or be amorphous.", "method": "Plane-wave PAW DFT in our DFT code. rev-vdW-DF2 made the structures and vibrations, from starts that learned potentials proposed, and r²SCAN+rVV10, optB88-vdW and RPBE are single points on those structures. optB88-vdW is close kin to rev-vdW-DF2, so their agreement shows little. RPBE has no dispersion, so it binds large fragments too weakly, to the slab and to each other. A star marks what is adsorbed. Energies are electronic, with no zero-point energy unless they say so. PET-MAD ran with D3 dispersion. The slab is Ti24Si48, with its lowest 30 atoms held, in a cell of 1.36 nm² by 25 Å, with a dipole correction. Its k-mesh is 2×2 shifted for structures and 3×3 for energies, which are extrapolated from a Gaussian smearing of 0.2 eV. Each energy had a search for lower electronic states. rev-vdW-DF2's also tested for a magnet, and the other methods have spin only where it found one. In a bond or a structure the slab's atoms are marked (s) and the layer's (l), and z is from the slab's highest atom under the layer alone. Atoms count as bonded within 1.22 times the sum of their covalent radii plus 0.1 Å, and hollows of different stacking aren't told apart. Wavenumbers are with the slab held still, so by the reduced mass the stretch of a bond to one of its atoms is too low, by up to about half where that atom is much the lighter. The layer is held still too, so the stretch of a heavy atom's bond to one of its light atoms can be several times too low. The layer's copies are spectators, and whatever the equation names is added to them. Every structure has that same count, which stay whole on the slab but are arranged anew, and its energy is taken against the layer alone, as its own search arranged it, which needn't be the lowest way. What is added can squeeze the spectators into the rest of a small cell, which can cost more than on a wide face at this coverage. Only a metal atom that is added, bare or in a complex, may bond to spectators, and not if one of its ligands is their like. Any other bond to one counts as another species, and so as another step. Whether such a layer would form, or last at a process's temperature, isn't tested here.", "the_layer_alone_in_rev-vdW-DF2": {"copies_by_their_bonds": {"F to 1 Si and 1 Ti": 11, "F to 1 Si": 9, "F to 2 Ti": 1}, "it_rebuilds_the_face": "It moves atoms of the slab by up to about 1.7 Å."}, "known_errors": ["Against 9 binding energies of H, O and small molecules on Ru, Rh and Ir, derived from measurements, the mean absolute error was 0.33 eV (29% of the mean size) in rev-vdW-DF2, 0.49 (43%) in r²SCAN+rVV10, 0.33 (29%) in optB88-vdW and 0.29 (25%) in RPBE. In rev-vdW-DF2, all of them were too strong. RPBE's error is mostly that of NH₃ and two alkanes, which it binds too weakly or not at all. In rev-vdW-DF2, 7 differences between them of over 0.2 eV (0.61 on average) were 25% off, and 100% had the right sign. So rev-vdW-DF2 missed our pass mark (0.2 eV and 25%, with differences under 50% off and 85% right in sign). Trends between faces are barely tested. No measured case had a halogen, a precursor or a large ligand, or was on Mo or a compound.", "That check is of clean faces. Among spectators only two values were checked, water's binding among O on Ru and CO's barrier to burning among O on Rh (with 0.44 of a layer, against the measured 0.5), and the mean absolute error was 0.18 eV (20% of the mean size) in rev-vdW-DF2, 0.33 (37%) in r²SCAN+rVV10, 0.18 (21%) in optB88-vdW and 0.27 (30%) in RPBE. These are too few for a pass.", "A lower arrangement may exist. A fragment that is no step's reactant has seldom had such a start.", "Of 161 random states and tops on covered faces, a search twice as long from another seed found one lower by over 0.1 eV for 29 (18%), by 1.12 eV at most, and only a higher one for 25. It found one for 1 of the 2 that had none.", "In 14 random cases with no spin in the narrower cells, VASP's r²SCAN+rVV10 gave the saddles' heights over their two ends within 0.008 eV of this program's on average (1.0% of their mean size), and 0.04 eV at worst."], "search": "The learned potential PET-MAD relaxed 112 starts, and then 128 changes to the lowest. The starts brought the free molecule down onto the layer or into a hole in it, or took its poses from the clean face, so a lower form may lie behind a barrier. Some were set aside, as one of the slab's atoms left its site (7 starts); it broke up (3 starts). Another learned potential relaxed the lowest again. DFT relaxed 4 of the proposed structures. The given state is from one that was taken from the path of a step.", "reaction": "SiH2Cl2(g) → SiH2Cl2*", "its_energy_eV": {"covered": {"rev-vdW-DF2": -0.35, "r²SCAN+rVV10": -0.39, "optB88-vdW": -0.5, "RPBE": 0.19, "range": "0.69 eV, 193% of their mean size (0.15 eV without RPBE)", "signs": "differ, but only by RPBE's"}, "clean": {"rev-vdW-DF2": -0.46, "r²SCAN+rVV10": -0.47, "optB88-vdW": -0.42, "RPBE": 0.35}}, "rise_from_the_clean_face_eV": {"rev-vdW-DF2": 0.11, "r²SCAN+rVV10": 0.08, "optB88-vdW": -0.08, "RPBE": -0.17, "range": "0.28 eV, 255% of their mean size (0.19 eV without RPBE)", "signs": "differ"}, "in_rev-vdW-DF2": {"bonded": "it lies clear of the slab", "bonded_on_the_clean_face": "Si to 2 Si and 1 Ti; H to 1 Si and 1 Ti", "bonds_to_the_slab_Å": "none, and the nearest contact is 3.63 Å", "own_bonds_Å": {"Cl1–Si2": 2.06, "Si2–H3": 1.48, "Si2–H4": 1.48, "Si2–Cl5": 2.06}, "bader_charge_e": 0.03, "bader_charges_e": {"Cl1": -0.73, "Si2": 2.75, "H3": -0.62, "H4": -0.62, "Cl5": -0.73}, "work_function_eV": {"the_layer_alone": 6.02, "with_it": 5.92}, "wavenumbers_cm-1": "20 26 38 45 52 74 181 496 551 579 687 841 925 2203 2225", "to_the_nearest_spectators_Å": ["H3–F(l) 2.83", "Cl1–F(l) 3.18", "Si2–F(l) 3.30"], "structure_Å": "Cl1 0.00 0.00 1.89; Si2 1.44 1.18 2.78; H3 2.27 1.79 1.72; H4 2.21 0.33 3.71; Cl5 0.53 2.68 3.85; F(l) 4.16 1.84 -0.38; F(l) 1.08 -1.96 -0.37; F(l) 0.02 3.10 0.52"}, "notes": ["SiH2Cl2* is bound differently on the clean face (Si to 2 Si and 1 Ti; H to 1 Si and 1 Ti), so the two faces' values are of unlike states."], "doubts": ["Some of these results are doubtful; see the notes after them."], "notes_on_the_results": {"doubts": ["SiH2Cl2*, with the layer, moves an atom of the slab by about 2.08 Å, so it doesn't simply lie on the face as that was cut.", "In rev-vdW-DF2 2 of 5 starts of SiH2Cl2* on the clean face didn't stay as they were. The lowest of those became SiHCl2* + H*, 0.19 eV below the given state, which may be short-lived."]}, "run_times": ["a search for a fragment's layers with the learned potential PET-MAD (102 atoms): 4,499 s on 16 vCPUs (AMD EPYC).", "anneals by molecular dynamics, and relaxations with a learned potential, and not DFT (93 atoms): 82 s on one shared H100.", "relaxations with a learned potential, and not DFT, 2 runs (93 to 98 atoms): 1 to 4 s each on one shared H100.", "rev-vdW-DF2 relaxation of a slab in our DFT code, 9 runs (93 to 98 atoms): 66 to 323 s each on 16 vCPUs (AMD EPYC, Intel Xeon).", "rev-vdW-DF2 single point on a slab in our DFT code, with a search for lower electronic states, 6 runs (93 to 98 atoms): 22 to 593 s each on 16 vCPUs (AMD EPYC, Intel Xeon).", "a search for a fragment's poses with the learned potential PET-MAD (77 atoms): 497 s on 16 vCPUs (AMD EPYC).", "a search for a fragment's poses among spectators with the learned potential PET-MAD (98 atoms): 1,515 s on 16 vCPUs (Intel Xeon).", "r²SCAN+rVV10 single point on a slab in our DFT code, with a search for lower electronic states, 3 runs (93 to 98 atoms): 132 to 376 s each on 16 vCPUs (AMD EPYC, Intel Xeon).", "optB88-vdW single point on a slab in our DFT code, with a search for lower electronic states, 3 runs (93 to 98 atoms): 41 to 55 s each on 16 vCPUs (AMD EPYC).", "RPBE single point on a slab in our DFT code, with a search for lower electronic states, 3 runs (93 to 98 atoms): 30 to 82 s each on 16 vCPUs (AMD EPYC, Intel Xeon).", "rev-vdW-DF2 force constants of an adsorbate by finite differences in our DFT code (98 atoms): 464 s on 16 vCPUs (Intel Xeon)."]}